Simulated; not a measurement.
{"material": "A monolayer of CuInP₂S₆, of CuInP₂S₆'s type, at −2% biaxial strain", "series": ["A monolayer of CuInP₂S₆: the biaxial strain changes"], "method": "Plane-wave PAW DFT in VASP, with static nuclei and a dipole correction, for a free-standing layer. It's relaxed in r²SCAN+rVV10 at 600 eV and 6×6 k-points, and everything is relaxed again in each of r²SCAN, PBEsol and LDA. The strain is from each method's own relaxed lattice (positive is tensile), and is held. No larger cell was tried, so an antipolar or other form could lie lower. HSE06 gives single points on the r²SCAN+rVV10 structures, at 450 eV and 3×3 k-points. Levels are generalised Kohn–Sham ones, on the mesh and the lines of symmetry, or for HSE06 on its mesh and at the main method's edges and valleys. Spin–orbit coupling is left out unless it's named, and starts with spin were tried in r²SCAN+rVV10. The layer's type of structure is assumed, and it may never have been made in that form. The polar form is tested by shaking it and relaxing it again without symmetry, in one cell. A reversal is the same in every cell, on the polar form's lattice. Its path is a climbing-image elastic band without symmetry, by way of the lowest of several forms that lie midway between the polarities. Any other of those that lies under that band's top gets a band too, and the lowest top, to within 1%, is the barrier. It's tested for a lower way beside it, by its curvatures or, if it's a midway form, by a shake. HSE06's barrier is only the highest of its energies at the summits and wells of r²SCAN+rVV10's path, and not its own saddle's. Real layers switch by nuclei and moving walls, so the barrier gives no coercive field or Curie temperature. The FFT grids are set by hand, so that compared runs share them, and VASP warns wherever one is under its accurate size.", "definitions": "The cell is hexagonal, with 10 atoms. The polar shift is the height of the mobile ion (Cu or Ag) over the middle of the chalcogens' two planes. The potential's step is the electrostatic potential in the vacuum above less that below, and so is positive where the dipole points up. An electron's vacuum level is that much higher below than above. The polarisation is the dipole per area, which is ε₀ times the step. The barrier is the top of the path over the polar form, with that form's lattice held.", "known_errors": ["Against measurements, r²SCAN+rVV10's mean absolute error, as a share of their mean, is 0.4% for lattice constants (16 values; 8% in changes between like cases, with 15 of 16 the right way; mark met); 21% for polar displacements in the types of NbOI₂ and CuInP₂S₆ (8 values, mostly too low; 33% in changes between like cases, with 5 of 5 the right way; mark missed); 5% for the metals' pairing in NbOI₂'s type (3 values, mostly too high; 16% in changes between like cases, with 3 of 3 the right way; mark met); and it's right on whether one cell is polar, antipolar or centred for 17 of 17 compounds (mark met). The marks are our own, and were set beforehand. Nearly all those measurements are of bulk crystals, and some at room temperature. They don't include the lattices of SnS, SnSe, GeS or GeSe, on which the methods differ far more.", "Polarisations and barriers weren't checked against measurements. In an early sample of these monolayers, r²SCAN+rVV10's barriers differ from the RPA's by 4.6% (4 cases, mostly above, and 8% at worst). A barrier depends steeply on the lattice. Repeats with other shakes and four times the search found no lower form, and moved the relaxed barriers by up to 0.2 meV a cell in SnS, GeSe and In₂Se₃, and 2.5 meV (0.9%) in CuInP₂S₆.", "In an early sample, Quantum ESPRESSO differs from VASP by 0.1% (2 cases, mostly below, and 0.8% at worst) in the polarisation, and 3.0% (2 cases, and 47% at worst) in the barrier. Each such percentage is the sum of the differences' sizes over the sum of the values'. A later case can differ by more than the sample's worst.", "Band edges and gaps weren't checked against measurements. These methods' gaps, HSE06's included, are usually under a free layer's quasiparticle gap."], "verdict": {"r²SCAN+rVV10": "The polar form is a local minimum.", "r²SCAN": "The polar form is a local minimum.", "PBEsol": "The polar form is a local minimum.", "LDA": "The polar form is a local minimum.", "methods_agree_on_whether_it_has_a_stable_polar_form": "yes"}, "form_relaxed_from_a_polar_start": {"r²SCAN+rVV10": {"lattice_A": [5.965], "thickness_A": 3.39, "polar_shift_A": 1.365}, "r²SCAN": {"lattice_A": [5.992], "thickness_A": 3.39, "polar_shift_A": 1.394}, "PBEsol": {"lattice_A": [5.927], "thickness_A": 3.39, "polar_shift_A": 1.378}, "LDA": {"lattice_A": [5.866], "thickness_A": 3.36, "polar_shift_A": 1.381}, "r²SCAN+rVV10_bonds_A": ["In: 3 S at 2.56, 3 S at 2.71", "Cu: 3 S at 2.19"], "tension_along_x_and_y_N_per_m": {"r²SCAN+rVV10": [-2.27, -2.27], "r²SCAN": [-2.17, -2.17], "PBEsol": [-2.11, -2.11], "LDA": [-2.35, -2.35]}, "polarisation_pC_per_m": {"r²SCAN+rVV10": 4.24, "r²SCAN": 4.39, "PBEsol": 3.62, "LDA": 3.51, "HSE06": 4.32}, "potential's_step_V": {"r²SCAN+rVV10": 0.479, "r²SCAN": 0.496, "PBEsol": 0.409, "LDA": 0.396, "HSE06": 0.488}, "gap_eV": {"r²SCAN+rVV10": 2.224, "r²SCAN": 2.208, "PBEsol": 1.81, "PBEsol with spin–orbit coupling": 1.794, "LDA": 1.809, "HSE06": 2.996}, "valence_and_conduction_edges_against_the_vacuum_above_eV": {"r²SCAN+rVV10": [-5.861, -3.636], "r²SCAN": [-5.875, -3.667], "PBEsol": [-5.661, -3.851], "PBEsol with spin–orbit coupling": [-5.644, -3.85], "LDA": [-5.806, -3.997], "HSE06": [-6.409, -3.413]}, "their_places": {"r²SCAN+rVV10": ["Γ", "Γ"], "PBEsol with spin–orbit coupling": ["Γ", "Γ"], "HSE06": ["Γ", "Γ"]}}, "other_forms'_energies_on_that_lattice_meV_per_cell": {"with no polar shift": {"r²SCAN+rVV10": 183.29, "r²SCAN": 238.05, "PBEsol": 163.53, "LDA": 151.96, "HSE06": 165.56}, "with the mobile ion in the middle plane, moved towards the other metal": {"r²SCAN+rVV10": 186.01, "r²SCAN": 230.27, "PBEsol": 162.95, "LDA": 166.15}, "with the mobile ion in the middle plane, moved towards the phosphorus": {"r²SCAN+rVV10": "relaxes to no shift", "r²SCAN": "relaxes to no shift", "PBEsol": "relaxes to no shift", "LDA": "relaxes to no shift"}}, "reversal_with_the_lattice_held": {"barrier_meV_per_cell": {"r²SCAN+rVV10": 183.29, "r²SCAN": 236.9, "PBEsol": 163.53, "LDA": 151.96, "HSE06": 165.56}, "methods_agree_that_the_top_is_above_the_polar_form": "yes", "route": {"r²SCAN+rVV10": "By the form with no polar shift, which is its top to within 0.5 meV.", "r²SCAN": "By the form with the mobile ion in the middle plane, moved towards the other metal, with a top on each side of that.", "PBEsol": "By the form with no polar shift, which is its top to within 0.5 meV. A band started by way of the form with the mobile ion in the middle plane, moved towards the other metal, or of any lower one that a shake of it led to, has its top at 170.0 meV.", "LDA": "By the form with no polar shift, which is its top to within 0.5 meV."}, "r²SCAN+rVV10_path": {"note": "The second half is the first one's image.", "distance_over_all_atoms_A": [0.0, 0.24, 0.48, 0.71, 0.95, 1.17, 1.43], "energy_meV_per_cell": [0.0, 21.8, 65.5, 110.6, 147.6, 172.6, 183.3], "polar_shift_A": [1.36, 1.13, 0.9, 0.68, 0.46, 0.24, 0.0], "potential's_step_V": [0.48, 0.42, 0.35, 0.27, 0.18, 0.09, 0.0], "bonds_at_the_top_A": ["Cu: 6 S at 2.55", "In: 6 S at 2.64"], "largest_force_left_at_the_top_eV_per_A": 0.003}}, "r²SCAN+rVV10_structure_relaxed_from_a_polar_start": {"cell_A": [[5.1657, -2.9824, 0.0], [5.1657, 2.9824, 0.0], [0.0, 0.0, 18.0]], "fractional_positions": {"Cu": "0.3333 0.3333 0.5759", "In": "0.6667 0.6667 0.4858", "P": "0.0000 0.0000 0.5595; 0.0000 0.0000 0.4353", "S": "0.9672 0.3403 0.5943; 0.6637 0.3123 0.4060; 0.6925 0.9672 0.5943; 0.0240 0.6637 0.4060; 0.3403 0.6925 0.5943; 0.3123 0.0240 0.4060"}}, "run_times": ["PBEsol single point in Quantum ESPRESSO, 2 runs (10 atoms): 147 to 167 s each on 16 vCPUs (Intel Xeon)."]}